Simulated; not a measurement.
{"formula": "C6H12N2NiO6", "space_group": "P2_1", "property": "effective masses", "method": {"name": "r²SCAN+U+rVV10 without spin–orbit coupling or phonons, as the bare bands' conductivity masses, averaged over each edge's carriers at 300 K", "program": "The DFT code and BoltzTraP2 26.3.1"}, "notes": ["A carrier's mass is the harmonic mean over directions.", "The distance to the next band is the least at one k-point, among the states within 0.1 eV of the edge.", "A density-of-states mass is that of one band with both spins which would hold as many carriers.", "The moments are held in their order, which a real crystal may have lost at 300 K. Another order, even of nearly the same energy, can halve or double a heavy mass.", "Values are capped at 50 mₑ. A heavier mass is only rough, and the interpolation's noise can make it far too light.", "These masses can depend strongly on the U, and with the same U two codes differed by a quarter in one of our tests. Real carriers in such a crystal may hop as small polarons, which are left out.", "Coordinates of k are in the reciprocal axes of the conventional cell.", "The remaining notes are on the crystal's structure and ground state.", "In our tests on oxides of divalent Mn or Ni, the gap in r²SCAN with a U was mostly too narrow, by up to 1.8 eV.", "r²SCAN+U+rVV10 can choose the wrong magnetic order, or give one to a crystal that really has none."], "caution": "Some of these results are doubtful; see the notes after them.", "structure": {"cell": {"a": 5.623, "b": 8.124, "c": 9.776, "beta": 91.33}, "sites": [["N", "2a", 0.0401, 0, 0.3734], ["N", "2a", 0.3028, 0.0322, 0.0816], ["H", "2a", 0.0743, 0.1166, 0.69], ["H", "2a", 0.1044, 0.8821, 0.3757], ["H", "2a", 0.0879, 0.3955, 0.3713], ["H", "2a", 0.1555, 0.0724, 0.4291], ["H", "2a", 0.2378, 0.9368, 0.023], ["H", "2a", 0.2881, 0.3862, 0.5948], ["H", "2a", 0.3194, 0.904, 0.7673], ["H", "2a", 0.3644, 0.5009, 0.372], ["H", "2a", 0.3746, 0.52, 0.122], ["H", "2a", 0.4485, 0.9896, 0.1343], ["H", "2a", 0.4576, 0.7051, 0.2041], ["H", "2a", 0.4825, 0.7362, 0.9542], ["Ni", "2a", -0.0013, 0.0919, 0.1816], ["C", "2a", 0.1835, 0.5044, 0.4094], ["C", "2a", 0.1699, 0.2827, 0.9632], ["C", "2a", 0.1962, 0.4998, 0.5644], ["C", "2a", 0.3488, 0.6421, 0.6207], ["C", "2a", 0.3786, 0.1663, 0.9915], ["C", "2a", 0.4758, 0.103, 0.8571], ["O", "2a", 0.0221, 0.7574, 0.9757], ["O", "2a", 0.0655, 0.6503, 0.365], ["O", "2a", 0.2055, 0.3995, 0.8816], ["O", "2a", 0.2815, 0.704, 0.7358], ["O", "2a", 0.2887, 0.022, 0.7846], ["O", "2a", 0.474, 0.1877, 0.44]], "relaxed_in": "r²SCAN+U+rVV10 (U = 2.4 eV on Ni)", "starting_structure": "a measured one from the Crystallography Open Database"}, "values": {"electron_mass_mₑ": "over 50", "electron_masses_by_direction_mₑ": {"along b": "over 50", "along c": "over 50", "normal to the bc plane": "over 50"}, "electron_density_of_states_mass_mₑ": 18, "effective_density_of_conduction_states_at_300_K_per_cm3": 2e+21, "conduction_bottom_at": "Γ", "distance_to_the_next_conduction_band_of_its_spin_eV": 0.0, "distance_to_the_conduction_bottom_of_the_other_spin_eV": 1.37, "hole_mass_mₑ": 6.2, "hole_masses_by_direction_mₑ": {"at 23° from a": 3.1, "along b": 10, "at 6° from [101]": 15}, "hole_density_of_states_mass_mₑ": 3.6, "effective_density_of_valence_states_at_300_K_per_cm3": 1.7e+20, "valence_top_at": "zone-boundary point k = (0, 0, 0.5)", "distance_to_the_next_valence_band_of_its_spin_eV": 0.0, "distance_to_the_valence_top_of_the_other_spin_eV": 0.58}, "ground_state": {"method": "r²SCAN+U+rVV10", "program": "dft", "energy_above_hull_meV_per_atom": 141, "magnetic_order": "ferromagnetic", "kind_of_order_is_decided_in_this_method": false}, "notes_on_the_results": {"notes": ["Electrons, whose edge lies at Γ: 57 mₑ along b, 150 along c and 170 normal to the bc plane, with a harmonic mean of 99. Their density-of-states mass, that of one band with both spins which would hold as many carriers as all their valleys do, is 18.4 mₑ. At the edge's own wavevector, the next band of its spin lies 0.08 eV higher. Among the states within 0.1 eV of the edge, that vertical distance falls to zero. The other spin's edge lies about 1.37 eV higher.", "The remaining notes are on the crystal's structure and ground state.", "The magnetic order is undecided, since the lowest states are too close to rank with confidence."], "on_the_method": {"known_error": "We have no test on magnets or on bands as narrow as its electrons' and holes', whose masses depend strongly on the functional and the U, and whose real carriers often hop as small polarons."}}, "run_times": {"this_property": ["r²SCAN+U+rVV10 single point with band energies, 6 runs (54 atoms, 90 k-points, spin-polarised): from 54 s (bands at 1 k-point) to 4.2 min (bands at 320 k-points) on 16 vCPUs, summing to 14 min.", "BoltzTraP2, band interpolation and Boltzmann transport (54 atoms, 4 bands, 269 irreducible k-points): 3 s on 4 vCPUs (AMD EPYC).", "Together these used 3.7 vCPU-hours."]}}